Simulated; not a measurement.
{"formula": "InOF", "space_group": "Fddd", "property": "infrared spectrum", "method": {"name": "r²SCAN, from the harmonic vibrations at Γ and the Born charges", "program": "dft", "known_error": "In our tests of r²SCAN on 200 measured infrared and Raman lines of 41 crystals, half of the frequencies were within 1.6% and nine in ten within 7%, soft ones worst, but no intensity was compared with a measurement."}, "notes": ["By symmetry, the optical modes are 2Ag + 3B1g + 3B2g + 4B3g, seen in Raman spectra alone; 5B1u + 5B2u + 6B3u, seen in infrared spectra alone; and 5Au, seen in neither.", "The lines are at their harmonic, transverse frequencies, and a negative one is imaginary. Stability away from Γ wasn't calculated. Only some are described one by one, mostly the strongest. Intensities are areas, averaged over directions and for a mole of the formula as it's written. A relative one has the largest as 100, and is null where symmetry forbids the line. Brackets give the direction of the field that is absorbed. Only the main shares of the kinetic energy are given. A line with no motion named may still stretch bonds.", "The remaining notes are on the crystal's structure and ground state.", "The gap of an oxide of Zn, Cd, In or tetravalent Sn in r²SCAN is often half the real one."], "caution": "Some of these results are doubtful; see the notes after them.", "values": {"infrared_active_lines": 16, "strongest_line_cm-1": 374, "its_intensity_km_per_mol": 418, "total_intensity_km_per_mol": 1362, "highest_polar_longitudinal_frequency_cm-1": 594, "lines": [{"frequency_cm-1": -25, "symmetry": "B3u (∥ a)", "relative_intensity": 14, "raman_active": false, "kinetic_energy": "F 78%, In 20%"}, {"frequency_cm-1": 108, "symmetry": "B1u (∥ c)", "relative_intensity": 12, "raman_active": false, "kinetic_energy": "F 72%, In 27%"}, {"frequency_cm-1": 350, "symmetry": "B3u (∥ a)", "relative_intensity": 15, "raman_active": false, "kinetic_energy": "O 88%", "motion": "stretches In–O"}, {"frequency_cm-1": 374, "symmetry": "B2u (∥ b)", "relative_intensity": 100, "raman_active": false, "kinetic_energy": "O 77%, In 16%", "motion": "stretches In–O"}, {"frequency_cm-1": 410, "symmetry": "B1u (∥ c)", "relative_intensity": 83, "raman_active": false, "kinetic_energy": "F 54%, O 33%", "motion": "stretches In–F"}, {"frequency_cm-1": 427, "symmetry": "B3u (∥ a)", "relative_intensity": 42, "raman_active": false, "kinetic_energy": "F 76%, O 16%", "motion": "stretches In–F"}, {"frequency_cm-1": 478, "symmetry": "B1u (∥ c)", "relative_intensity": 10, "raman_active": false, "kinetic_energy": "O 54%, F 44%", "motion": "stretches In–O and In–F"}, {"frequency_cm-1": 484, "symmetry": "B3u (∥ a)", "relative_intensity": 23, "raman_active": false, "kinetic_energy": "O 75%, F 18%", "motion": "stretches In–O"}, {"frequency_cm-1": 541, "symmetry": "B2u (∥ b)", "relative_intensity": 9, "raman_active": false, "kinetic_energy": "F 53%, O 46%", "motion": "stretches In–F"}, {"frequency_cm-1": 612, "symmetry": "B2g", "relative_intensity": null, "raman_active": true, "kinetic_energy": "O 100%", "motion": "stretches In–O"}], "all_absorbing_lines_cm-1": [-25, 68, 75, 108, 137, 163, 176, 257, 339, 350, 374, 410, 427, 478, 484, 541], "their_relative_intensities": [14, 5, 2, 12, 0, 6, 2, 3, 0, 15, 100, 83, 42, 10, 23, 9]}, "structure": {"origin_choice": 2, "cell": {"a": 7.06, "b": 8.392, "c": 10.225}, "sites": [["In", "16f", 0.125, 0.4246, 0.125], ["O", "16g", 0.125, 0.125, 0.4884], ["F", "16c", 0, 0, 0]], "relaxed_in": "r²SCAN", "starting_structure": "a measured one from the Crystallography Open Database"}, "ground_state": {"method": "r²SCAN", "program": "dft", "energy_above_hull_meV_per_atom": 0, "magnetic_order": "none"}, "notes_on_the_results": {"notes": ["The second strongest line, at 410 cm⁻¹, is 83% as strong as the strongest, so a small error could make them change places.", "The Born charges, as means over directions and each element's atoms, are 3.33 for In, −2.02 for O and −1.31 for F.", "The lowest vibration at Γ, at 25i cm⁻¹, is too near zero to tell whether the crystal would distort."]}, "run_times": {"this_property": ["r²SCAN DFPT Γ-point phonons, permittivity and Born charges with their ground state (12 atoms, 96 k-points, 384-point k-mesh for the field's response in a reduced basis): 3.8 min on 16 vCPUs (AMD EPYC)."]}}